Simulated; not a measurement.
{"formula": "TlUWO6", "space_group": "Imma", "property": "electric field gradients and quadrupole couplings", "method": {"name": "r²SCAN+U (U = 1 eV on uranium and 3 eV on W)", "program": "dft", "known_error": "In our tests on 74 crystals, none a known magnet or with a U, 83 quadrupole couplings lay typically 10% from the measured ones, but small ones can be far off, and in four salts with nearly degenerate d orbitals Fe's Mössbauer splittings were mostly 1.6 to 3 times too large."}, "notes": ["The gradients are for atoms at rest. Vzz is the tensor's principal value of largest size. A coupling is the size of eQVzz/h, for the isotope's tabulated quadrupole moment Q (Stone, IAEA, INDC(NDS)-0833, 2021). A site's number counts its element's sites in the structure's order.", "Spin–orbit coupling is left out, which can move the gradients at and beside Tl, U and W. In our tests it moved some heavy elements' by next to nothing, and Bi's in Bi₂Se₃ by over half.", "We haven't compared a gradient at Tl and W with measurement, so the known error doesn't cover it.", "The gradients are those of the magnetic state, whose order, uneven filling of the orbitals or slight distortion can give a site a gradient or an asymmetry that the structure's symmetry forbids. Where it makes a site's atoms differ, the largest is given. An NQR line leaves out the hyperfine field of that order, which would split it.", "The remaining notes are on the crystal's structure and ground state.", "The ground state's moments on uranium are the spins alone, without the orbital moments that spin–orbit coupling brings. The real moments on uranium, and their order, may be quite different, or they may vanish.", "In our tests on UO₂, CeO₂ and CeF₃, the gap in r²SCAN+U was about 1 to 3 eV too narrow (against the measured gaps in Chen and Kaltsoyannis, J. Phys. Chem. C 126, 11426, 2022; Lukens et al., Chemical Science, 2023; and Itoh et al., Journal of Luminescence, 2009).", "With spin–orbit coupling a gap in r²SCAN+U is usually too narrow, so it needn't be nearer the real one than the gap without.", "r²SCAN+U can choose the wrong magnetic order, or give one to a crystal that really has none."], "caution": "The crystal's structure or ground state is in some doubt; see the notes after the results.", "structure": {"cell": {"a": 7.372, "b": 7.77, "c": 10.918}, "sites": [["Tl", "4e", 0, 0.25, 0.6718], ["U", "4a", 0, 0, 0], ["W", "4c", 0.25, 0.25, 0.25], ["O", "4e", 0, 0.25, 0.2965], ["O", "4e", 0, 0.25, 0.9171], ["O", "16j", 0.2009, 0.0745, 0.1323]], "relaxed_in": "r²SCAN+U (U = 1 eV on uranium and 3 eV on W)", "starting_structure": "a calculated one from the Alexandria database"}, "values": {"sites": {"Tl": {"Vzz_1e21_V_per_m2": -13.0, "asymmetry": 0.25}, "U": {"Vzz_1e21_V_per_m2": null}, "W": {"Vzz_1e21_V_per_m2": 7.29, "asymmetry": 0.42}, "O1": {"Vzz_1e21_V_per_m2": 3.73, "asymmetry": 0.07, "Vzz_axis": "along a", "isotope": "17O", "quadrupole_coupling_size_MHz": 2.31, "highest_NQR_line_MHz": 0.693}, "O2": {"Vzz_1e21_V_per_m2": -1.08, "asymmetry": 0.57, "Vzz_axis": "along a", "isotope": "17O", "quadrupole_coupling_size_MHz": 0.666, "highest_NQR_line_MHz": 0.189}, "O3": {"Vzz_1e21_V_per_m2": 1.75, "asymmetry": 0.61, "Vzz_axis": "at 13° to its shortest bond (to W)", "isotope": "17O", "quadrupole_coupling_size_MHz": 1.08, "highest_NQR_line_MHz": 0.305}}}, "ground_state": {"method": "r²SCAN+U", "program": "dft", "energy_above_hull_meV_per_atom": 48, "magnetic_order": "antiferromagnetic"}, "notes_on_the_results": {"notes": ["In 10²¹ V/m², Vzz comes out as −20.5 (asymmetry 0.15) at U. That isn't given as a value, since the f shell may be partly filled, and this calculation can't be relied on for which of its orbitals are filled.", "By Löwdin's projections, O1's p orbital along the axis of Vzz holds 1.59 electrons, and the two across it 1.67 each on average; O2's p orbital along the axis of Vzz holds 1.64 electrons, and the two across it 1.57 each on average; O3's p orbital along the axis of Vzz holds 1.57 electrons, and the two across it 1.64 each on average. These counts move charge from anions to cations, so they compare only between sites with like neighbours, and to about 0.03 electron. In our tests an imbalance of under 0.2 electron followed the gradient poorly.", "The remaining notes are on the crystal's structure and ground state.", "The electrons with a U may settle in several states, and this is the lowest that a search found in this cell.", "The ground state's band edges weren't searched for again with spin–orbit coupling, so its gap with that may be too wide."]}, "run_times": {"this_property": ["r²SCAN+U single point with electric field gradients (36 atoms, 64 k-points, spin-polarised): 35 s on 16 vCPUs (AMD EPYC).", "r²SCAN+U single point (36 atoms, 64 k-points, spin-polarised): 66 s on 16 vCPUs (Intel Xeon).", "Together these used 27 vCPU-minutes."]}}